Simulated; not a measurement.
{"formula": "Cr3Ir", "space_group": "Pm-3n", "property": "sound speeds, the Debye temperature, and rough estimates of the thermal conductivity", "method": {"name": "Christoffel's equation for sound, starting from the crystal as relaxed in r²SCAN", "program": "VASP 6.6.1", "run_in": "r²SCAN", "by_quantity": ["Debye temperature, longitudinal speed of sound, transverse speed of sound: r²SCAN, from the elastic constants"], "in_general": "The elastic constants, from strained cells in the ground state's own method, give the speeds and the Debye temperature. Cahill's model gives the conductivity of a glass, and Slack's formula a rough one for the crystal, with no scattering calculated and the anharmonicity guessed from Poisson's ratio. In our test on 51 measured crystals, with r²SCAN's elastic constants, Slack's was typically off by a factor of 2.6, either way. The ground state's own program gives the stresses. Our own scripts fit the elastic constants to them, and apply the published formulas."}, "values": {"longitudinal_sound_speed_of_a_polycrystal_in_km/s": 5.34, "shear_sound_speed_of_a_polycrystal_in_km/s": 3.12, "Debye_mean_of_the_sound_speeds_in_km/s": 3.45, "highest_sound_speed_in_any_direction_in_km/s": 5.66, "lowest_sound_speed_in_any_direction_in_km/s": 2.88, "acoustic_impedance_of_a_polycrystal_in_MRayl": 58.9, "Debye_temperature_from_the_elastic_constants_in_K": 436, "least_lattice_thermal_conductivity_at_300_K_by_Cahill's_model_in_W/(m_K)": 1.02, "lattice_thermal_conductivity_at_300_K_by_Slack's_formula_in_W/(m_K)": null}, "structure": {"cell": {"a": 4.714}, "sites": [["Cr", "6c", 0.25, 0, 0.5], ["Ir", "2a", 0, 0, 0]], "relaxed_in": "r²SCAN", "starting_structure": "a measured one from the Crystallography Open Database"}, "notes_on_the_results": {"notes": ["Sound, from the elastic constants by VASP's r²SCAN: in a polycrystal 5.34 km/s lengthwise and 3.12 in shear, from a bulk modulus of 171 GPa, a shear modulus of 108 GPa and a density of 11.04 g/cm³. Its acoustic impedance is 58.9 MRayl.", "The three waves' speeds in km/s are 5.66, 2.88 and 2.88 along a. Over all directions they range from 2.88 to 5.66.", "Debye temperature: 436 K, from a mean speed of 3.45 km/s, which is over the single crystal's directions and weights the slowest waves most.", "Cahill's model gives 1.02 W/(m K) at 300 K for the conductivity that its lattice would have as a glass, which is roughly the least that it could have.", "In r²SCAN it is a metal, whose electrons carry and scatter heat, so Slack's estimate is left out."]}, "run_times": {"this_calculation": ["The learned potential PET-OMat, finite-difference Hessian to precondition DFT's relaxation, 5 runs (8 atoms): 8 to 10 s each on 4 vCPUs (AMD EPYC), summing to 44 s.", "VASP, r²SCAN relaxation in a fixed cell for the elastic constants, 5 runs (8 atoms, 14×14×14 k-mesh, spin-polarised): from 28 min (2 steps) to 2.4 h (4 steps) on 32 vCPUs (AMD EPYC), summing to 8.3 h.", "Together these used 266 vCPU-hours."]}}